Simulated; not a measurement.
{"formula": "Ga2O3", "space_group": "Pbcn", "property": "phonon spectrum", "method": {"name": "harmonic phonons by finite displacements in r²SCAN", "program": "The DFT code for the forces and phonopy 4.13 for the interpolation, with our own scripts for the force constants and sums", "known_error": "In our tests of r²SCAN on insulators without moments, the highest optical frequency at Γ, without any longitudinal shift, was typically 1.3% from the measured one (91 crystals) and the entropy at 298 K 1.2% (62), with nine in ten within about 6 and 4%, but one soft polar mode was 30% too low."}, "notes": ["The force constants are from frozen waves at 9 distinct wavevectors, on a superlattice that is at least 14 Å across.", "The LO–TO splitting is from Born charges and ε∞ found by perturbation theory with r²SCAN.", "The sums over the modes are given whether or not the crystal survives to each temperature, and leave out anharmonicity and thermal expansion.", "An instability between the calculated wavevectors could be missed, as could a weak one to a uniform strain.", "The Debye temperature is that of a Debye spectrum with the same mean frequency, and can lie far from the usual one, which rests on the sound waves.", "The dispersion's lines are in the reciprocal axes of the conventional cell, and run from Γ up to the wave that doubles the primitive cell. A point with * is interpolated, which is least sure for the lowest branches, and can make a real mode imaginary. At ζ = 0 the longitudinal modes have their shift for that direction.", "Wavevectors q are in the reciprocal axes of the conventional cell.", "The remaining notes are on the crystal's structure and ground state.", "The gap in r²SCAN is typically 20 to 30% too narrow, by our tests."], "caution": "The crystal's structure or ground state is in some doubt; see the notes after the results.", "values": {"has_imaginary_modes": false, "highest_frequency_cm-1": 737, "optical_frequencies_at_gamma_cm-1": [139, 141, 156, 163, 170, 172, 188, 203, 206, 208, 216, 220, 230, 243, 245, 249, 252, 274, 283, 287, 303, 314, 326, 336, 337, 357, 363, 369, 372, 378, 380, 411, 421, 437, 444, 448, 462, 480, 482, 485, 486, 490, 555, 555, 563, 569, 595, 602, 612, 619, 620, 638, 646, 662, 665, 733, 736], "frequencies_at_zone_boundary_cm-1": {"q = (1/2, 0, 0)": [91, 91, 98, 98, 151, 151, 168, 168, 177, 177, 192, 192, 204, 204, 214, 214, 236, 236, 262, 262, 299, 299, 308, 308, 326, 326, 338, 338, 341, 341, 391, 391, 404, 404, 419, 419, 422, 422, 479, 479, 495, 495, 523, 523, 526, 526, 547, 547, 601, 601, 610, 610, 638, 638, 653, 653, 664, 664, 735, 735], "q = (0, 0, 1/2)": [96, 96, 115, 115, 151, 151, 153, 153, 185, 185, 186, 186, 218, 218, 221, 221, 262, 262, 278, 278, 297, 297, 310, 310, 314, 314, 327, 327, 369, 369, 393, 393, 417, 417, 431, 431, 443, 443, 451, 451, 473, 473, 524, 524, 529, 529, 557, 557, 601, 601, 610, 610, 628, 628, 649, 649, 691, 691, 713, 713], "q = (0, 1/2, 0)": [111, 111, 128, 128, 143, 143, 147, 147, 174, 174, 191, 191, 222, 222, 234, 234, 259, 259, 260, 260, 282, 282, 292, 292, 319, 319, 340, 340, 345, 345, 372, 372, 403, 403, 423, 423, 448, 448, 459, 459, 469, 469, 488, 488, 524, 524, 561, 561, 585, 585, 603, 603, 649, 649, 657, 657, 686, 686, 736, 736], "q = (0, 1/2, 1/2)": [127, 127, 127, 127, 164, 164, 164, 164, 170, 170, 170, 170, 201, 201, 201, 201, 260, 260, 260, 260, 305, 305, 305, 305, 343, 343, 343, 343, 371, 371, 371, 371, 412, 412, 412, 412, 449, 449, 449, 449, 503, 503, 503, 503, 552, 552, 552, 552, 611, 611, 611, 611, 626, 626, 626, 626, 703, 703, 703, 703], "q = (1/2, 1/2, 0)": [128, 128, 141, 141, 144, 144, 146, 146, 165, 165, 169, 169, 231, 231, 253, 253, 262, 262, 265, 265, 288, 288, 294, 294, 306, 306, 310, 310, 357, 357, 367, 367, 408, 408, 418, 418, 461, 461, 464, 464, 475, 475, 491, 491, 534, 534, 542, 542, 579, 579, 600, 600, 654, 654, 671, 671, 672, 672, 736, 736], "q = (1/2, 0, 1/2)": [129, 129, 129, 129, 138, 138, 138, 138, 166, 166, 166, 166, 254, 254, 254, 254, 272, 272, 272, 272, 288, 288, 288, 288, 326, 326, 326, 326, 390, 390, 390, 390, 417, 417, 417, 417, 452, 452, 452, 452, 479, 479, 479, 479, 555, 555, 555, 555, 605, 605, 605, 605, 637, 637, 637, 637, 704, 704, 704, 704], "q = (1/2, 1/2, 1/2)": [137, 137, 137, 137, 153, 153, 153, 153, 172, 172, 172, 172, 199, 199, 199, 199, 277, 277, 277, 277, 314, 314, 314, 314, 333, 333, 333, 333, 357, 357, 357, 357, 417, 417, 417, 417, 458, 458, 458, 458, 496, 496, 496, 496, 554, 554, 554, 554, 608, 608, 608, 608, 625, 625, 625, 625, 704, 704, 704, 704]}, "dispersion_cm-1": {"(ζ, 0, 0)": {"ζ = 0": [0, 0, 0, 139, 143, 156, 163, 170, 172, 188, 203, 206, 208, 216, 220, 236, 243, 245, 249, 252, 283, 287, 303, 314, 326, 329, 336, 337, 363, 369, 372, 378, 380, 398, 411, 437, 444, 448, 462, 480, 482, 485, 486, 490, 550, 555, 563, 569, 595, 602, 607, 619, 620, 638, 646, 662, 662, 665, 733, 736], "ζ = 1/4*": [47, 49, 79, 127, 140, 148, 162, 176, 180, 186, 200, 202, 208, 209, 213, 225, 226, 248, 251, 262, 290, 302, 303, 319, 323, 323, 328, 330, 358, 358, 383, 386, 395, 396, 414, 427, 434, 437, 464, 473, 487, 500, 503, 507, 532, 552, 554, 557, 596, 600, 612, 617, 625, 644, 644, 659, 663, 665, 734, 736], "ζ = 1/2": [91, 91, 98, 98, 151, 151, 168, 168, 177, 177, 192, 192, 204, 204, 214, 214, 236, 236, 262, 262, 299, 299, 308, 308, 326, 326, 338, 338, 341, 341, 391, 391, 404, 404, 419, 419, 422, 422, 479, 479, 495, 495, 523, 523, 526, 526, 547, 547, 601, 601, 610, 610, 638, 638, 653, 653, 664, 664, 735, 735]}, "(0, ζ, 0)": {"ζ = 0": [0, 0, 0, 139, 141, 156, 163, 170, 172, 188, 203, 208, 209, 216, 220, 230, 243, 245, 249, 252, 274, 283, 287, 303, 314, 326, 337, 347, 357, 363, 372, 378, 380, 411, 421, 437, 439, 444, 448, 462, 480, 482, 485, 490, 555, 555, 556, 569, 595, 602, 612, 619, 620, 637, 646, 662, 665, 698, 733, 736], "ζ = 1/4*": [58, 72, 127, 143, 146, 146, 153, 157, 174, 176, 178, 179, 210, 226, 232, 233, 239, 255, 275, 276, 281, 281, 286, 291, 313, 330, 337, 341, 346, 361, 376, 378, 393, 394, 413, 424, 434, 456, 463, 466, 472, 480, 480, 502, 514, 549, 566, 578, 582, 584, 593, 625, 640, 649, 650, 658, 670, 696, 735, 736], "ζ = 1/2": [111, 111, 128, 128, 143, 143, 147, 147, 174, 174, 191, 191, 222, 222, 234, 234, 259, 259, 260, 260, 282, 282, 292, 292, 319, 319, 340, 340, 345, 345, 372, 372, 403, 403, 423, 423, 448, 448, 459, 459, 469, 469, 488, 488, 524, 524, 561, 561, 585, 585, 603, 603, 649, 649, 657, 657, 686, 686, 736, 736]}, "(0, 0, ζ)": {"ζ = 0": [0, 0, 0, 140, 141, 156, 163, 170, 172, 188, 203, 206, 208, 216, 220, 230, 243, 245, 249, 252, 274, 283, 287, 303, 326, 336, 337, 349, 357, 369, 372, 378, 380, 411, 421, 424, 444, 448, 461, 462, 480, 482, 486, 490, 555, 555, 563, 569, 595, 602, 604, 612, 619, 620, 638, 662, 665, 708, 733, 736], "ζ = 1/4*": [54, 65, 115, 134, 136, 155, 164, 170, 171, 173, 179, 197, 204, 208, 220, 235, 256, 259, 265, 271, 287, 289, 289, 311, 326, 328, 335, 335, 360, 364, 373, 378, 407, 415, 435, 441, 443, 444, 461, 467, 467, 481, 482, 517, 536, 539, 553, 576, 586, 602, 611, 616, 627, 628, 643, 657, 663, 709, 724, 725], "ζ = 1/2": [96, 96, 115, 115, 151, 151, 153, 153, 185, 185, 186, 186, 218, 218, 221, 221, 262, 262, 278, 278, 297, 297, 310, 310, 314, 314, 327, 327, 369, 369, 393, 393, 417, 417, 431, 431, 443, 443, 451, 451, 473, 473, 524, 524, 529, 529, 557, 557, 601, 601, 610, 610, 628, 628, 649, 649, 691, 691, 713, 713]}}, "density_of_states": {"bin_width_cm-1": 40, "percent_of_modes": [0, 1, 3, 9, 8, 7, 5, 9, 7, 5, 7, 7, 5, 6, 4, 7, 5, 3, 2]}, "mean_frequency_cm-1": 385, "mean_frequency_by_element_cm-1": {"Ga": 232, "O": 487}, "debye_temperature_of_the_mean_frequency_K": 739, "widest_gap_cm-1": 0, "zero_point_energy_meV_per_atom": 71.6, "vibrational_free_energy_meV_per_atom": {"50 K": 72, "100 K": 71, "200 K": 64, "298 K": 50, "600 K": -26, "1000 K": -182}, "vibrational_entropy_J_per_K_mol_atoms": {"50 K": 0.5, "100 K": 3.1, "200 K": 10.0, "298 K": 16.5, "600 K": 31.2, "1000 K": 43.3}, "isochoric_heat_capacity_J_per_K_mol_atoms": {"50 K": 1.6, "100 K": 6.2, "200 K": 14.1, "298 K": 18.5, "600 K": 23.0, "1000 K": 24.2}, "isochoric_specific_heat_at_298_K_J_per_g_K": 0.493, "mean_on_site_force_constant_N_per_m": {"Ga": 268, "O": 243}, "rms_displacement_along_one_axis_at_298_K_Å": {"Ga": 0.06, "O": 0.064}, "rms_displacement_along_one_axis_at_0_K_Å": {"Ga": 0.035, "O": 0.05}, "rms_displacement_by_axis_at_298_K_Å": {"Ga": {"a": 0.063, "b": 0.058, "c": 0.059}, "O": {"a": 0.066, "b": 0.062, "c": 0.065}}}, "measured": ["Measured on Ga2O3 (C2/m): Debye temperature 738 K.", "Measured on Ga2O3 (rhombic): heat capacity 92.1 J/(mol K) (298 K).", "Measured on Ga2O3 (β, C2/m): heat capacity 92.05 J/(mol K) (300.79 K, corrected for impurities).", "Measured on Ga2O3 (β, C2/m): highest zone-centre phonon 772 cm⁻¹ (298 K, Ag(10), highest Raman-active mode).", "Measured on Ga2O3 (β, C2/m): highest zone-centre phonon 763 cm⁻¹ (298 K, Ag(10), highest Raman-active mode).", "Measured on Ga2O3 (β, monoclinic, C2/m): standard entropy 85 J/(mol K).", "Measured on Ga2O3 (C2/m): standard entropy 85 J/(mol K), or 17 J/(K·mol of atoms) (298.15 K, evaluated compilation).", "Measured on Ga2O3 (C2/m): standard entropy 20.23 cal/(mol K), or 16.93 J/(K·mol of atoms) (298 K)."], "structure": {"cell": {"a": 7.351, "b": 4.996, "c": 5.11}, "sites": [["Ga", "8d", 0.1138, 0.2473, 0.0286], ["O", "4c", 0, 0.9525, 0.25], ["O", "8d", 0.1538, 0.3925, 0.3971]], "relaxed_in": "r²SCAN", "starting_structure": "a calculated one from the Materials Cloud three-dimensional crystals database, as copied in the data set Massive Atomic Diversity"}, "ground_state": {"method": "r²SCAN", "program": "dft", "energy_above_hull_meV_per_atom": 77, "magnetic_order": "none"}, "notes_on_the_results": {"notes": ["The optical frequencies at Γ are without the shift of the longitudinal modes, which takes none above the highest.", "The zone's boundary is listed only where a wave doubles the cell. The softest mode there has 79% of its kinetic energy on Ga and 21% on O, and moves the atoms mostly along c.", "The spectrum has no gap wider than 6 cm⁻¹.", "The remaining notes are on the crystal's structure and ground state.", "The crystal lies 77 meV per atom above another structure of this formula, a measured one (COD 2004987) in space group C2/m."]}, "run_times": {"this_property": ["r²SCAN single point (20 atoms, 128 k-points): 16 s on 4 vCPUs (AMD EPYC).", "r²SCAN single point, 102 runs: from 10 s (20 atoms, 128 k-points) to 61 s (80 atoms, 32 k-points) on 16 vCPUs (AMD EPYC), summing to 50 min.", "r²SCAN DFPT permittivity and Born charges with their ground state (20 atoms, 75 k-points, further k-points of its own for the field's response): 19 s on 16 vCPUs (AMD EPYC).", "phonopy, phonon spectrum and thermal properties from given force constants (20 atoms): 7 s on 4 vCPUs (AMD EPYC).", "phonopy, phonon density of states from given force constants (20 atoms): 3 s on 4 vCPUs (AMD EPYC).", "phonopy, phonon dispersion from given force constants (20 atoms): 3 s on 4 vCPUs (AMD EPYC).", "Together these used 14 vCPU-hours."]}}